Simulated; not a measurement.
{"formula": "Cu2HgSiTeS3", "space_group": "Cm", "property": "point defect", "of": {"defect": "N on Te's site"}, "method": {"name": "HSE06 supercell at one k-point, with the atoms held where r²SCAN left them after a search in PBEsol, and corrected for its size", "program": "VASP 6.6.1, with our DFT code for the band gap and the permittivities, our DFT code for the step to the valence-band top, and pydefect 0.10.1 for the correction", "known_error": "Only two deep acceptors' levels were checked, which were 0.06 and 0.13 eV deeper than measured. Any check of this hybrid's levels against measurement, here or in the notes, used r²SCAN's step from the supercell's highest filled level to the valence-band top. None was repeated with the hybrid's own step, which is used here. That step is calculated in our DFT code, and is taken to be the same in VASP."}, "notes": ["Charges from +1 to −1 were calculated, in a supercell of 48 atoms whose images lie 10.3 Å apart. There, at one mean-value k-point, away from Γ, VASP relaxed eight defect structures with PBEsol, and then, with r²SCAN, the best at each charge that the defect held. A relaxation stops, often at its first step in the second functional, once it is predicted to gain under 4 meV more in the first or 8 meV in the second, and that gain is counted. One that runs out of steps may have up to 50 meV left. The size correction (after Kumagai and Oba) uses a static permittivity of 12 to 21 by axis.", "Only the nearest neighbours are listed, so longer bonds may be left out.", "The remaining notes are on the crystal's structure and ground state.", "r²SCAN puts Cu's and Ag's filled d levels too high, so such a compound's gap is typically 0.6 to 1.1 eV too narrow, and can close."], "caution": "Some of these results are doubtful; see the notes after them.", "structure": {"cell": {"a": 8.026, "b": 7.975, "c": 6.559, "beta": 125.86}, "sites": [["Cu", "4b", 0, 0.2242, 0], ["Hg", "2a", 0.4974, 0, 0.4831], ["Si", "2a", 0.9566, 0, 0.454], ["Te", "2a", 0.341, 0, 0.7563], ["S", "2a", 0.8876, 0, 0.7272], ["S", "4b", 0.348, 0.2834, 0.2122]], "relaxed_in": "r²SCAN", "starting_structure": "a calculated one from the Open Quantum Materials Database"}, "values": {"host_band_gap_eV": 1.21, "stable_charges": [0, -1], "transition_levels": [{"charges": "0/-1", "above_valence_band_eV": null, "below_conduction_band_eV": null}]}, "ground_state": {"method": "r²SCAN", "program": "our DFT code", "energy_above_hull_meV_per_atom": 91, "magnetic_order": "none"}, "notes_on_the_results": {"notes": ["VASP then ran HSE06 on two of the defect's structures and on the perfect cell, with the atoms held. Those are the states that were stable in r²SCAN or might become so, and the hybrid hasn't tested any other charge. The valence-band top is the perfect cell's highest level, moved by HSE06's own step from its k-point to the true top, and the gap of 1.2 eV is HSE06's by our DFT code. These values leave out spin–orbit coupling, which hardly changes the ground state's gap. The step from the perfect cell's highest filled level to the valence-band top is 0.20 eV, by two HSE06 runs in our DFT code on r²SCAN's structures: the perfect supercell at its one k-point, and the crystal's own cell on a k-mesh. Having only one k-point shifts that level, usually downwards through the exact exchange, and counting the step from it cancels that error.", "A carrier is widely spread in the hybrid. In so small a cell its exchange with itself and the size correction then make its level too deep, so that isn't settled. In our tests such acceptors came out 0.15 to 0.35 eV deeper than measured.", "As the Fermi level rises through the gap, the defect's charge goes from 0 to −1. (0/−1) isn't settled, and came out 0.09 eV above the valence-band top and 1.12 eV below the conduction-band bottom. No positive state was found to be stable in the gap.", "Counting from the valence-band top, the study from r²SCAN's energies, in the same gap, has (0/−1) shallow, about 0.047 eV from the valence-band top by a hydrogen-like model.", "At a charge of −1, it has 1 Si at 1.71 Å, 2 Cu at 2.00 Å and 1 Hg at 2.23 Å, where Te had 1 Si at 2.51 Å, 2 Cu at 2.58 Å and 1 Hg at 2.72 Å, and lies 0.3 Å off the site, and 2 Cu atoms have moved 0.7 to 0.8 Å towards the defect's site. At a charge of 0, with one unpaired electron, it has 1 Si at 1.71 Å, 2 Cu at 1.99 Å and 1 Hg at 2.26 Å, where Te had 1 Si at 2.51 Å, 2 Cu at 2.58 Å and 1 Hg at 2.72 Å, and lies 0.4 Å off the site, and 2 Cu atoms have moved 0.8 Å towards the defect's site.", "At a charge of 0 a carrier has a wide orbital, which in so small a cell gains up to 0.13 eV too much by exchange with itself, so it may be bound that much less."]}, "run_times": {"this_property": ["Our DFT code, r²SCAN single point (8 atoms, 60 k-points): 6 s on 4 vCPUs (AMD EPYC 9R45).", "Our DFT code, HSE06 single point with band energies (8 atoms, 80 k-points, bands at 2 k-points): 82 s on 16 vCPUs (Intel Xeon).", "Our DFT code, r²SCAN single point with band energies (8 atoms, 5×5×5 k-mesh, bands at 4 k-points): 12 s on 4 vCPUs (Intel Xeon).", "Our DFT code, r²SCAN DFPT Γ-point phonons, permittivity and Born charges with their ground state (8 atoms, 245 k-points, further k-points of its own for the field's response): 90 s on 16 vCPUs (AMD EPYC).", "pydefect, finite-size charge corrections, 10 runs: 2 to 3 s each on 4 vCPUs, summing to 23 s.", "Our DFT code, HSE06 single point of the perfect supercell for the step to the valence-band top (48 atoms, 1 k-point): 65 s on 16 vCPUs (Intel Xeon).", "Our DFT code, HSE06 single point with band edges for the step to the valence-band top (8 atoms, 125 k-points): 32 s on 16 vCPUs (Intel Xeon).", "Its runs, timed or not, include those on the perfect crystal, and the semilocal search for the defect's structures."]}}